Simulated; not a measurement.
{"formula": "MgTi8O16", "space_group": "P1", "property": "effective masses", "method": {"name": "r²SCAN+U without spin–orbit coupling or phonons, as the bare bands' conductivity masses, averaged over each edge's carriers at 300 K", "program": "The DFT code and BoltzTraP2 26.3.1"}, "notes": ["A carrier's mass is the harmonic mean over directions.", "The distance to the next band is the least at one k-point, among the states within 0.1 eV of the edge.", "A density-of-states mass is that of one band with both spins which would hold as many carriers.", "The moments are held in their order, which a real crystal may have lost at 300 K. Another order, even of nearly the same energy, can halve or double a heavy mass.", "These masses can depend strongly on the U, and with the same U two codes differed by a quarter in one of our tests. Real carriers in such a crystal may hop as small polarons, which are left out.", "Coordinates of k are in the reciprocal axes of the conventional cell.", "The remaining notes are on the crystal's structure and ground state.", "r²SCAN+U can choose the wrong magnetic order, or give one to a crystal that really has none.", "A U can give moments to a compound with one d electron that really has none, as it does the metal SrVO₃, and VO₂, whose ions really pair."], "caution": "Some of these results are doubtful; see the notes after them.", "structure": {"cell": {"a": 5.18, "b": 5.609, "c": 9.327, "alpha": 88, "beta": 88.44, "gamma": 88.86}, "sites": [["Mg", "1a", 0.0053, 0.0032, -0.003], ["Ti", "1a", 0.1546, 0.695, 0.7562], ["Ti", "1a", 0.1611, 0.2163, 0.536], ["Ti", "1a", 0.398, 0.7384, 0.2684], ["Ti", "1a", 0.4486, 0.2617, 0.0321], ["Ti", "1a", 0.6375, 0.0108, 0.7685], ["Ti", "1a", 0.6467, 0.5223, 0.5282], ["Ti", "1a", 0.8928, 0.0298, 0.2945], ["Ti", "1a", 0.907, 0.5045, 0.0349], ["O", "1a", 0.0818, 0.7636, 0.1624], ["O", "1a", 0.0813, 0.2434, 0.138], ["O", "1a", 0.2189, 0.9871, 0.3895], ["O", "1a", 0.2422, 0.4882, 0.9108], ["O", "1a", 0.3419, 0.9946, 0.895], ["O", "1a", 0.3486, 0.4935, 0.4079], ["O", "1a", 0.4783, 0.2472, 0.6262], ["O", "1a", 0.4831, 0.7322, 0.6649], ["O", "1a", 0.5822, 0.5392, 0.1369], ["O", "1a", 0.5996, 0.0233, 0.1682], ["O", "1a", 0.7159, 0.7797, 0.3932], ["O", "1a", 0.7649, 0.2592, 0.914], ["O", "1a", 0.8534, 0.7585, 0.8888], ["O", "1a", 0.8461, 0.2798, 0.416], ["O", "1a", 0.9845, 0.5012, 0.6321], ["O", "1a", 0.9983, 0.0012, 0.665]], "relaxed_in": "r²SCAN+U (U = 1.4 eV on Ti)", "starting_structure": "a calculated one from the Materials Project"}, "values": {"electron_mass_mₑ": 2.5, "electron_masses_by_direction_mₑ": {"at 9° from b": 1.2, "at 8° from the normal to the ab plane": 3.1, "at 6° from the normal to the bc plane": 16}, "electron_density_of_states_mass_mₑ": 2.7, "effective_density_of_conduction_states_at_300_K_per_cm3": 1.1e+20, "conduction_bottom_at": "zone-boundary point k = (0.5, 0, 0.5)", "distance_to_the_next_conduction_band_of_its_spin_eV": 0.17, "distance_to_the_conduction_bottom_of_the_other_spin_eV": 0.07, "hole_mass_mₑ": 4.7, "hole_masses_by_direction_mₑ": {"at 8° from b": 2.1, "at 19° from c": 8.2, "at 19° from the normal to the bc plane": 19}, "hole_density_of_states_mass_mₑ": 3.3, "effective_density_of_valence_states_at_300_K_per_cm3": 1.5e+20, "valence_top_at": "zone-boundary point k = (0, 0.5, 0.5)", "distance_to_the_next_valence_band_of_its_spin_eV": 0.35, "distance_to_the_valence_top_of_the_other_spin_eV": 2.78}, "ground_state": {"method": "r²SCAN+U", "program": "dft", "energy_above_hull_meV_per_atom": 56, "magnetic_order": "ferromagnetic", "kind_of_order_is_decided_in_this_method": false}, "notes_on_the_results": {"notes": ["The gap of these bands, 0.26 eV, is well under HSE06's, 0.88, but HSE06 can overstate the gaps of such compounds, so either may be the nearer.", "The real crystal may be a metal, without these band edges.", "The remaining notes are on the crystal's structure and ground state.", "The magnetic order is undecided, since the lowest states are too close to rank with confidence."], "on_the_method": {"known_error": "We have no test on magnets or on bands as narrow as its holes', whose masses depend strongly on the functional and the U, and whose real carriers often hop as small polarons."}}, "run_times": {"this_property": ["r²SCAN+U single point with band energies, 6 runs (25 atoms, 147 k-points, spin-polarised): from 48 s (bands at 1 k-point) to 2.8 min (bands at 320 k-points) on 16 vCPUs (AMD EPYC), summing to 12 min.", "BoltzTraP2, band interpolation and Boltzmann transport (25 atoms, 9 bands, 633 irreducible k-points): 9 s on 4 vCPUs (AMD EPYC).", "Together these used 3.3 vCPU-hours."]}}